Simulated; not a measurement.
{"material": "amorphous SiO₂/largely crystalline HfO₂ with an oxide layer of 75% In and 25% Ti", "family": "dipole layers between amorphous silica and largely crystalline hafnia", "design": {"dopant": "In", "codopant": "Ti", "share": 25}, "added_cations_1e14_per_cm2": {"In": 5.44, "Ti": 1.81}, "method": "Learned potentials made this structure. NEP89 quenched the two films, and PET-MAD relaxed them, and then, with every mass set to 25 u, melted the middle of the stack at 5000 K, held it at 3200 K for 4.5 ps, cooled it to 1400 K in 9 ps and then to 100 K, and relaxed it. r²SCAN at 500 eV (PAW, Γ point, dipole correction) then relaxed it for up to 12 steps, towards 0.12 eV/Å. Atoms tagged 0 stayed where the potentials put them, and those tagged 2 moved as one body. The undoped stacks' and crystalline oxides' values were calculated beforehand in the DFT code, with the same PAW files. A threshold shift is the vacuum step of a blank, which is the same stack with a layer of HfO₂, less this stack's.", "check_against_measurements": "This method missed its check: for six elements, differences between mean shifts were 0.32 V off, where 0.25 was allowed and predicting no change gives 0.44. That supports a large change's direction, and not its size. The other quantities are unchecked. No measured shift was compared for In. Measured with Ti alone, in other stacks: about +0.25 V for 1 nm of its oxide (Maeng et al., Applied Physics Letters 96, 082905, 2010).", "limits": "There is no silicon channel, gate metal or fixed charge, and the layer was put at the interface by hand. The potentials have no explicit long-range electrostatics. PET-MAD's energies favour large dipoles more than r²SCAN's do, so it probably exaggerates differences between layers. The slab's free faces can set its gap. The melt's height is fixed by an assumed volume for each oxide, which the added thickness mostly repeats.", "note": "This is one small glass. Its step scatters from glass to glass by 0.6 to 1.2 V, depending on the layer, so only the mean of many is a prediction. A state's shares are as the DFT code divides it among the atoms, and another division would give other shares.", "zero_of_the_shifts": "The blank only adds HfO₂ to HfO₂, which should shift nothing, yet its vacuum step lies 0.26 ± 0.05 V from that of the stack with no layer, for an unknown cause. So the zero of these shifts is unsure by about that much, and those from the blank were mostly more negative than the measured ones. This layer's mean shift is negative from the blank and positive from the stack with no layer, so the calculation doesn't show which way it moves a threshold.", "threshold_shift_of_all_cells_V": {"mean": -0.043, "standard_error": 0.065, "cells": 127, "mean_from_the_stack_with_no_layer": 0.22}, "r2SCAN": {"vacuum_step_hafnia_less_silica_eV": 0.299, "slab_gap_eV": 2.832, "highest_filled_state_shares": {"O": 0.95, "Si": 0.0, "Hf": 0.04, "Ti": 0.0, "In": 0.0}, "lowest_empty_state_shares": {"O": 0.56, "Si": 0.02, "Hf": 0.03, "Ti": 0.04, "In": 0.35}, "threshold_shift_V": -1.469, "largest_force_left_eV_per_angstrom": 0.057, "dopants": {"In": {"effective_coordination_number": 4.39, "oxygen_bond_angstrom": 2.106, "share_of_its_oxygens_on_Si": 0.0, "share_of_its_oxygens_on_Hf": 0.78}, "Ti": {"effective_coordination_number": 4.91, "oxygen_bond_angstrom": 1.913, "share_of_its_oxygens_on_Si": 0.0, "share_of_its_oxygens_on_Hf": 0.89}}, "Si_O_Si_bridges": 48, "oxygens_on_one_Si": 0, "O_O_bonds": 0}, "structure_from_the_learned_potentials": {"cell_angstrom": [10.5, 10.5, 29.0], "elements": "O O O O O Si Si O O O O O O O Si O O Si O O O Si Si Si Si O O Si O O O Si O Si O O O O O O O Si O O O Si O Si O O Si Si O O Si O Si O O Si Si O O O Si O Si O O Si O Si Hf Hf Hf Hf Hf O O O O Hf O O Hf O Hf Hf Hf O O O O Hf O Hf O O O O O O O O O O O O O O O Hf Hf O Hf O Hf O O O Hf O Hf O O O O Hf O Hf O Hf Hf Hf O O O O O O O O O Hf O O O Ti O O In O O O In O O Ti O In O In In In O", "tags": "111011110011111000011110100010110000011011011000010000010010110001100001212121212122212122111222111222212211211212212212111122111111212212212211111111111111111111111", "positions_angstrom": [[2.865, 8.634, 12.625], [2.33, 7.525, 10.311], [2.175, 4.614, 10.01], [6.349, 4.383, 5.736], [7.073, 8.949, 9.334], [3.085, 7.271, 11.722], [1.835, 4.539, 11.59], [4.683, 7.182, 11.458], [3.03, 7.819, 6.088], [0.044, 4.913, 8.467], [10.343, 0.299, 9.925], [7.99, 3.527, 12.137], [8.583, 9.908, 11.62], [7.367, 7.52, 11.466], [2.409, 10.08, 11.983], [4.617, 9.996, 6.257], [5.6, 1.878, 5.742], [1.66, 4.864, 8.523], [2.139, 3.711, 7.491], [2.38, 5.913, 12.294], [1.062, 8.79, 17.849], [6.469, 3.542, 11.421], [2.459, 8.826, 9.36], [7.954, 4.515, 6.0], [6.098, 6.608, 10.924], [3.749, 8.804, 8.437], [10.024, 2.492, 7.422], [2.183, 3.877, 5.87], [6.498, 2.908, 9.934], [4.959, 3.397, 7.816], [0.822, 10.231, 12.311], [9.507, 3.232, 11.455], [3.728, 3.622, 5.44], [8.817, 10.15, 6.136], [9.662, 0.844, 5.405], [1.021, 2.878, 5.274], [1.15, 9.013, 8.435], [6.121, 5.098, 11.45], [6.258, 6.525, 9.305], [2.187, 6.271, 7.928], [0.226, 4.259, 11.79], [3.86, 2.218, 11.696], [5.723, 0.973, 8.215], [9.51, 8.35, 9.829], [2.624, 10.07, 10.381], [6.803, 7.678, 8.287], [1.872, 5.429, 5.461], [10.202, 9.527, 8.919], [5.679, 7.827, 7.118], [5.329, 2.712, 12.25], [5.149, 3.364, 6.188], [10.038, 2.383, 5.794], [9.385, 9.998, 7.638], [8.171, 4.303, 7.616], [5.798, 0.552, 6.633], [4.056, 2.097, 10.069], [9.48, 3.697, 8.364], [8.848, 3.365, 5.254], [9.828, 1.774, 12.035], [4.233, 8.568, 6.923], [8.106, 8.701, 10.605], [9.22, 3.196, 9.871], [7.244, 10.468, 6.253], [8.555, 5.945, 5.484], [9.135, 7.288, 6.203], [2.712, 3.284, 12.115], [5.283, 2.328, 8.999], [8.223, 7.359, 7.562], [0.26, 7.228, 6.381], [1.817, 6.752, 6.416], [8.934, 8.699, 5.402], [9.998, 0.26, 11.516], [0.953, 1.361, 23.31], [4.99, 4.972, 19.557], [3.548, 3.111, 22.225], [10.441, 8.313, 19.568], [8.796, 6.611, 22.201], [6.351, 3.218, 19.47], [2.431, 4.86, 21.929], [7.852, 10.169, 16.352], [7.676, 4.862, 21.917], [2.384, 3.118, 18.216], [4.918, 3.115, 23.698], [7.36, 10.105, 23.735], [6.212, 1.359, 23.321], [6.246, 4.751, 14.48], [3.548, 6.613, 22.222], [5.901, 6.068, 15.864], [8.794, 10.111, 22.2], [2.105, 3.108, 23.746], [1.062, 3.123, 19.878], [1.003, 6.556, 19.316], [3.784, 10.162, 20.096], [6.213, 4.861, 23.318], [10.163, 3.11, 23.676], [0.957, 4.858, 23.312], [7.323, 1.589, 14.303], [4.038, 6.78, 16.086], [3.483, 4.846, 18.214], [4.958, 1.367, 21.739], [4.958, 8.361, 21.738], [7.362, 6.611, 23.732], [2.103, 6.611, 23.738], [3.724, 8.534, 18.09], [7.677, 8.36, 21.914], [10.205, 1.364, 21.72], [6.274, 10.1, 19.878], [9.01, 3.099, 20.041], [10.206, 8.365, 21.722], [9.88, 8.846, 14.474], [3.847, 3.067, 20.018], [6.214, 8.358, 23.316], [7.709, 6.639, 18.455], [7.361, 3.112, 23.734], [0.957, 8.362, 23.309], [3.837, 6.667, 20.086], [3.546, 10.114, 22.221], [4.917, 10.114, 23.693], [2.649, 9.854, 15.876], [2.102, 10.112, 23.742], [2.414, 10.171, 18.534], [9.078, 6.574, 20.062], [5.132, 1.389, 19.574], [6.472, 1.227, 17.953], [10.164, 6.612, 23.676], [4.917, 6.612, 23.698], [0.79, 4.379, 17.736], [5.112, 8.32, 19.64], [1.06, 10.081, 20.007], [7.761, 3.507, 14.51], [3.756, 1.294, 18.046], [10.37, 4.796, 19.56], [8.794, 3.112, 22.202], [10.424, 1.372, 19.639], [2.43, 1.363, 21.926], [10.205, 4.859, 21.724], [6.155, 7.937, 14.991], [2.432, 8.365, 21.928], [4.956, 4.866, 21.739], [6.413, 8.345, 17.968], [10.161, 10.117, 23.675], [7.676, 1.36, 21.923], [8.908, 1.381, 18.259], [7.737, 10.041, 18.486], [9.533, 4.219, 14.671], [9.05, 10.084, 20.069], [6.086, 5.415, 17.754], [6.835, 1.103, 15.975], [2.626, 3.047, 16.167], [3.36, 0.837, 12.452], [3.36, 1.307, 15.79], [5.166, 0.333, 15.6], [8.75, 4.756, 18.164], [1.1, 6.665, 16.105], [0.892, 8.692, 15.749], [7.469, 2.966, 16.45], [6.342, 6.625, 19.936], [7.835, 2.944, 18.405], [8.06, 6.492, 16.26], [10.082, 5.284, 16.272], [8.948, 8.319, 18.173], [8.134, 8.384, 15.278], [4.58, 8.825, 16.113], [2.491, 6.609, 17.718], [1.231, 1.286, 18.063]]}, "structure_after_r2SCAN": {"cell_angstrom": [10.5, 10.5, 29.0], "elements": "O O O O O Si Si O O O O O O O Si O O Si O O O Si Si Si Si O O Si O O O Si O Si O O O O O O O Si O O O Si O Si O O Si Si O O Si O Si O O Si Si O O O Si O Si O O Si O Si Hf Hf Hf Hf Hf O O O O Hf O O Hf O Hf Hf Hf O O O O Hf O Hf O O O O O O O O O O O O O O O Hf Hf O Hf O Hf O O O Hf O Hf O O O O Hf O Hf O Hf Hf Hf O O O O O O O O O Hf O O O Ti O O In O O O In O O Ti O In O In In In O", "tags": "111011110011111000011110100010110000011011011000010000010010110001100001212121212122212122111222111222212211211212212212111122111111212212212211111111111111111111111", "positions_angstrom": [[2.881, 8.587, 12.608], [2.326, 7.506, 10.296], [2.203, 4.596, 9.993], [6.349, 4.383, 5.736], [7.073, 8.938, 9.335], [3.094, 7.233, 11.699], [1.862, 4.499, 11.577], [4.684, 7.141, 11.409], [3.03, 7.819, 6.088], [0.044, 4.913, 8.467], [10.351, 0.28, 9.934], [8.014, 3.456, 12.092], [8.6, 9.866, 11.617], [7.378, 7.476, 11.434], [2.417, 10.036, 11.993], [4.617, 9.996, 6.257], [5.6, 1.878, 5.742], [1.66, 4.864, 8.523], [2.139, 3.711, 7.491], [2.4, 5.876, 12.273], [1.21, 8.334, 17.676], [6.484, 3.507, 11.432], [2.456, 8.816, 9.363], [7.954, 4.515, 6.0], [6.107, 6.568, 10.905], [3.749, 8.804, 8.437], [10.024, 2.492, 7.422], [2.183, 3.877, 5.87], [6.499, 2.905, 9.923], [4.959, 3.397, 7.816], [0.834, 10.19, 12.318], [9.535, 3.195, 11.44], [3.728, 3.622, 5.44], [8.817, 10.15, 6.136], [9.662, 0.844, 5.405], [1.021, 2.878, 5.274], [1.15, 9.013, 8.435], [6.139, 5.062, 11.436], [6.262, 6.506, 9.283], [2.187, 6.271, 7.928], [0.254, 4.227, 11.744], [3.88, 2.168, 11.696], [5.723, 0.973, 8.215], [9.51, 8.333, 9.804], [2.618, 10.049, 10.389], [6.803, 7.678, 8.287], [1.872, 5.429, 5.461], [10.202, 9.527, 8.919], [5.679, 7.827, 7.118], [5.355, 2.638, 12.228], [5.149, 3.364, 6.188], [10.038, 2.383, 5.794], [9.385, 9.998, 7.638], [8.171, 4.303, 7.616], [5.798, 0.552, 6.633], [4.058, 2.056, 10.062], [9.48, 3.697, 8.364], [8.848, 3.365, 5.254], [9.854, 1.74, 12.028], [4.233, 8.568, 6.923], [8.116, 8.671, 10.602], [9.244, 3.16, 9.855], [7.244, 10.468, 6.253], [8.555, 5.945, 5.484], [9.135, 7.288, 6.203], [2.738, 3.243, 12.088], [5.282, 2.326, 9.006], [8.223, 7.359, 7.562], [0.26, 7.228, 6.381], [1.817, 6.752, 6.416], [8.934, 8.699, 5.402], [10.011, 0.222, 11.528], [1.132, 0.888, 23.133], [5.167, 4.498, 19.379], [3.726, 2.639, 22.048], [10.602, 7.849, 19.393], [8.974, 6.138, 22.025], [6.529, 2.738, 19.311], [2.61, 4.387, 21.752], [8.066, 9.721, 16.16], [7.855, 4.389, 21.74], [2.568, 2.644, 18.047], [5.097, 2.643, 23.521], [7.539, 9.633, 23.558], [6.391, 0.887, 23.144], [6.364, 4.274, 14.339], [3.727, 6.14, 22.045], [6.042, 5.612, 15.702], [8.972, 9.638, 22.024], [2.283, 2.636, 23.569], [1.25, 2.656, 19.714], [1.184, 6.094, 19.147], [3.969, 9.697, 19.915], [6.392, 4.388, 23.141], [10.341, 2.638, 23.5], [1.136, 4.386, 23.135], [7.509, 1.188, 14.131], [4.202, 6.349, 15.912], [3.66, 4.374, 18.039], [5.136, 0.895, 21.562], [5.137, 7.889, 21.561], [7.54, 6.138, 23.556], [2.282, 6.139, 23.562], [3.876, 8.054, 17.941], [7.856, 7.888, 21.737], [10.384, 0.892, 21.543], [6.467, 9.621, 19.702], [9.192, 2.63, 19.864], [10.384, 7.892, 21.545], [10.075, 8.309, 14.298], [4.029, 2.585, 19.822], [6.393, 7.886, 23.14], [7.89, 6.155, 18.271], [7.54, 2.64, 23.558], [1.135, 7.889, 23.132], [4.017, 6.193, 19.893], [3.725, 9.642, 22.044], [5.096, 9.642, 23.516], [2.846, 9.384, 15.734], [2.281, 9.639, 23.565], [2.582, 9.699, 18.363], [9.257, 6.107, 19.877], [5.305, 0.905, 19.401], [6.652, 0.749, 17.775], [10.342, 6.14, 23.499], [5.096, 6.14, 23.521], [0.973, 3.898, 17.569], [5.284, 7.849, 19.474], [1.245, 9.61, 19.843], [7.924, 3.087, 14.427], [3.946, 0.802, 17.858], [10.564, 4.337, 19.4], [8.973, 2.639, 22.025], [10.61, 0.904, 19.47], [2.608, 0.891, 21.75], [10.384, 4.387, 21.547], [6.344, 7.477, 14.805], [2.611, 7.892, 21.751], [5.134, 4.393, 21.562], [6.553, 7.889, 17.744], [10.34, 9.644, 23.498], [7.855, 0.888, 21.746], [9.091, 0.916, 18.086], [7.917, 9.577, 18.311], [9.722, 3.768, 14.472], [9.235, 9.607, 19.875], [6.252, 4.937, 17.58], [7.032, 0.646, 15.807], [2.82, 2.578, 15.995], [3.38, 0.786, 12.456], [3.558, 0.831, 15.623], [5.377, -0.125, 15.417], [8.941, 4.289, 17.992], [1.28, 6.189, 15.95], [1.095, 8.213, 15.581], [7.659, 2.513, 16.319], [6.526, 6.171, 19.745], [8.021, 2.479, 18.266], [8.218, 5.992, 16.082], [10.289, 4.788, 16.098], [9.104, 7.843, 17.979], [8.324, 7.897, 15.148], [4.82, 8.376, 16.008], [2.682, 6.149, 17.564], [1.408, 0.819, 17.891]]}, "run_times": ["melt and quench of 2 cells with the learned potential PET-MAD, 64 runs (165 atoms): 2,012 to 5,506 s each on 4 vCPUs (AMD EPYC, Intel Xeon).", "r²SCAN relaxation, 127 runs (165 atoms): 102 to 1,129 s each on 16 vCPUs (AMD EPYC, Intel Xeon).", "HSE06 single point, 4 runs (165 atoms): 474 to 1,427 s each on 16 vCPUs (AMD EPYC, Intel Xeon)."]}